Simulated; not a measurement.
{"formula": "Pt2CuGa", "space_group": "P4/mmm", "property": "relaxed structure and formation energy", "method": {"name": "r²SCAN", "program": "our DFT code", "known_error": "On alloys and other crystals with few anions or none in our tests, it missed measured formation enthalpies by 0.05 eV per atom and volumes by 1.5% on average. Its competing phases and elements may have used any of our builds. Put on one zero, their energies agreed within 0.13 meV per atom in nine of ten, but about one magnetic run in fifty ended in another state."}, "notes": ["A learned potential took the relaxation's first steps, and DFT finished it. No distortion of lower symmetry was looked for, except any that an order of spins or orbitals brings, so the crystal may be unstable against one.", "The values with spin–orbit coupling rest on a further run, with no atom moved. All the others leave it out. In our tests on six compounds, our DFT code and VASP differed by 0.01 eV per atom on average in the coupling's effect on the formation energy.", "The hull is built from a list of measured and predicted phases of these elements, in the same method. Most of those were relaxed by a learned potential and then loosely by DFT, which in a few left the potential's cell as it was.", "In our tests the cohesive energies of 22 transition metals missed by 0.4 eV per atom on average, and a compound carries its elements' errors in proportion.", "The states at the Fermi level are averaged over about 0.1 eV.", "The formation energy is relative to fcc Pt, fcc Cu and α-Ga.", "The relaxed crystal is itself among the listed phases, one from the Materials Project."], "structure": {"cell": {"a": 3.967, "c": 3.549}, "sites": [["Pt", "2e", 0, 0.5, 0.5], ["Cu", "1a", 0, 0, 0], ["Ga", "1c", 0.5, 0.5, 0]], "relaxed_in": "r²SCAN", "before_relaxation": {"source": "a calculated one from the Alexandria database", "space_group": "P4/mmm", "cell": {"a": 4.007, "c": 3.591}, "sites": [["Pt", "2e", 0, 0.5, 0.5], ["Cu", "1a", 0, 0, 0], ["Ga", "1c", 0.5, 0.5, 0]]}}, "values": {"formation_energy_eV_per_atom": -0.515, "energy_above_hull_meV_per_atom": 6, "cohesive_energy_eV_per_atom": 5.04, "band_gap_eV": 0.0, "states_at_fermi_level_per_eV_per_atom": 0.19, "unenhanced_sommerfeld_coefficient_mJ_per_K2_per_mol_of_atoms": 0.45, "density_g_per_cm3": 15.56, "volume_Å3_per_atom": 13.96, "magnetic_order": "none", "formation_energy_with_spin_orbit_eV_per_atom": -0.487, "band_gap_with_spin_orbit_eV": 0.0, "states_at_fermi_level_with_spin_orbit_per_eV_per_atom": 0.21, "dimensions_of_bonding": 3, "is_polar": false, "nearest_neighbours_Å": {"Pt–Cu": 2.66, "Pt–Ga": 2.66}, "neighbours": {"Pt": "4 Cu at 2.66 Å, 4 Ga at 2.66 Å and 4 Pt at 2.81 Å [cuboctahedron]", "Cu": "8 Pt at 2.66 Å and 4 Ga at 2.81 Å [cuboctahedron]", "Ga": "8 Pt at 2.66 Å and 4 Cu at 2.81 Å [cuboctahedron]"}, "shortest_distances_of_other_pairs_Å": {"Cu–Cu": 3.55, "Ga–Ga": 3.55}, "lowest_mixture_of_other_formulas": [{"formula": "Pt3Cu2Ga", "space_group": "C2/m", "share_of_atoms": 0.75, "formation_energy_eV_per_atom": -0.419, "structure_is_from": "our own calculations"}, {"formula": "PtGa", "space_group": "P6_3/mmc", "share_of_atoms": 0.25, "formation_energy_eV_per_atom": -0.708, "structure_is_from": "Alexandria"}], "energy_above_that_mixture_meV_per_atom": -24}, "notes_on_the_results": {"notes": ["The crystal lies 6 meV per atom above another structure of this formula, one from OQMD in space group I4/mmm. That structure has a formation energy of −0.521 eV per atom and 13.9 Å³ per atom, and is listed with 4 atoms in its primitive cell. On its own mesh of k-points, that structure's gap is zero in r²SCAN.", "No lower state came from starting with parallel spins.", "Its electrons could fill whole bands, but these overlap the next by at least 1.01 eV."]}, "run_times": {"relaxation_and_ground_state": ["The learned potential PET-MAD, first guess at the structure, which DFT may not use (4 atoms): 12 s on 4 vCPUs (Intel Xeon).", "Our DFT code, r²SCAN single point, 4 runs (4 atoms): from 5 s (588 k-points, light settings) to 9 s (588 k-points, spin-polarised, light settings) on 4 vCPUs (AMD EPYC), summing to 29 s.", "Our DFT code, r²SCAN relaxation (4 atoms, 686 k-points, 5 steps): 10 s on 4 vCPUs (AMD EPYC).", "Our DFT code, r²SCAN relaxation (4 atoms, 3,744 k-points, 5 steps): 10 s on 16 vCPUs (AMD EPYC).", "Our DFT code, r²SCAN single point with band energies (4 atoms, 768 k-points, bands at 354 k-points): 12 s on 4 vCPUs (AMD EPYC).", "Our DFT code, r²SCAN single point with density of states (4 atoms, 2,662 k-points): 19 s on 4 vCPUs (AMD EPYC).", "Our DFT code, r²SCAN+SOC single point with density of states (4 atoms, 2,662 k-points): 17 s on 16 vCPUs (AMD EPYC).", "Together these used 13 vCPU-minutes."]}}